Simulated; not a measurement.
{"material": "amorphous Si₃₆Ge₈Se₅₆", "family": "selector and phase-change alloys", "design": {"base": "Se", "second": "Si", "second_percent": 36, "third": "Ge", "third_percent": 8, "fourth": null, "fourth_percent": 0}, "nominal_atomic_percent": {"Ge": 8.0, "Se": 56.0, "Si": 36.0}, "method": "One cell of this glass, which learned potentials quenched from the melt and DFT then relaxed. One cell's values scatter about the glass's. The melts were cooled under a load, which was chosen to bring six trial glasses near their measured densities. So fast a quench leaves more disorder than a real glass has, and the composition may really crystallise or unmix. VASP then calculated the cells in r²SCAN+rVV10 at one k-point, without spin. A cell counts as relaxed if no force is over 0.15 eV/Å. A learned potential proposes how the ions follow a strain or a field, and directions in which it slides are pinned. That can leave one cell's modulus a fifth too high. The moduli are Voigt's averages, an upper bound. Neighbours are counted within 0.4 Å of the sum of their covalent radii but not across four-membered rings, and their means are over the atoms. The mean bond length averages each kind of bond's median. The formation energy is from the elements' crystals and molecules, whose runs had their own cutoff and k-meshes, with no correction. The electrons' responses are plain r²SCAN's. The spectrum is of independent electrons on a finer mesh, with the empty bands raised by HSE06's shift. Tauc's line is fitted where α is 100,000 to 400,000 per cm. The index is at 1550 nm, from that spectrum alone. The index leaves out the defects' absorption, below the Tauc gap or under 0.25 eV in r²SCAN. A nearly gapless cell's index can be a fifth from the others'.", "check_against_measurements": {"summary": "Against measurements on chalcogenide films and glasses, this method's mean error, and its root-mean-square error in a change, were: density 3% low and 4% (32 cases, and 1 with no value); Young's modulus 14% low and 20% (32 cases); index 7% high and 11% (18 cases); dielectric constant κ 4% high and 24% (8 cases, and 2 with no value); Tauc gap 22% low and 29% (27 cases). Over amorphous materials of all sorts, they were 1% high and 2% for 50 bond lengths, and 1% high and 13% for 53 coordination numbers. Between like materials the Tauc gap did no better than predicting no change. There were too few cases to judge dielectric constant κ. No formation energy or thermal conductivity was compared.", "properties": {"density": {"bar": "met", "least_change_taken_as_resolved": "10%"}, "Young's modulus": {"bar": "missed, with an error in a change of 20%, against a bar of 13% and 44% for predicting no change", "least_change_taken_as_resolved": "22%"}, "refractive index": {"bar": "missed, with an error in a change of 11%, against a bar of 3.5% and 22% for predicting no change", "least_change_taken_as_resolved": "13%"}, "mean bond length": {"bar": "missed, with an error in a change of 2.7% among films, against a bar of 2% and 22% for predicting no change", "least_change_taken_as_resolved": "4%"}, "mean coordination number": {"bar": "missed, with an error in a change of 13% (15% among films), against a bar of 10% and 69% for predicting no change", "least_change_taken_as_resolved": "17%"}}, "failed": {"Tauc gap, between like materials": "an error in a change of 29%, against a bar of 9% and 24% for predicting no change"}}, "atoms_in_the_cell": {"Ge": 8, "Se": 56, "Si": 36}, "density_g_per_cm3": 3.492, "youngs_modulus_gpa": 22.256, "mean_coordination": 2.86, "mean_bond_length_angstrom": 2.337, "formation_energy_ev_per_atom": -0.285, "static_dielectric_constant": 7.643, "refractive_index": 2.449, "tauc_gap_ev": 1.836, "bulk_modulus_gpa": 15.098, "shear_modulus_gpa": 8.872, "electronic_dielectric_constant": 5.847, "hse06_gap_between_levels_at_gamma_ev": 1.475, "failures": [], "structure_from_the_learned_potential": {"cubic_cell_side_angstrom": 14.139, "positions_angstrom": {"Ge": [[5.234, 4.421, 6.127], [4.034, 8.023, 8.384], [5.854, 9.519, 2.734], [3.473, 10.413, 11.103], [2.627, 6.459, 7.064], [13.829, 0.787, 9.087], [4.675, 2.021, 5.903], [2.065, 4.213, 7.974]], "Se": [[11.791, 4.125, 8.256], [4.862, 0.684, 12.285], [2.571, 3.963, 11.436], [1.778, 11.539, 5.316], [13.729, 6.312, 10.392], [0.85, 9.297, 13.786], [6.19, 0.09, 9.074], [11.492, 2.847, 0.82], [13.871, 9.841, 10.211], [0.492, 0.045, 3.27], [1.114, 1.842, 0.089], [12.469, 10.465, 6.732], [2.913, 8.838, 2.471], [6.202, 11.292, 11.264], [6.768, 7.119, 10.987], [1.062, 0.323, 10.97], [9.999, 5.304, 11.64], [13.455, 8.812, 3.236], [8.976, 12.255, 7.418], [4.538, 8.893, 13.219], [10.12, 1.22, 8.405], [2.929, 13.774, 8.053], [8.44, 3.317, 5.478], [0.965, 2.836, 6.347], [3.143, 12.093, 0.266], [0.706, 7.93, 7.098], [10.016, 7.357, 8.844], [5.979, 11.943, 2.901], [11.283, 12.488, 3.859], [12.13, 2.494, 11.814], [11.873, 2.102, 4.517], [7.366, 9.5, 8.162], [9.126, 9.786, 4.828], [4.252, 3.267, 8.234], [12.636, 13.533, 13.602], [2.958, 4.968, 0.869], [12.395, 12.876, 9.432], [9.495, 9.932, 1.373], [11.165, 6.278, 4.852], [6.193, 5.188, 2.702], [7.766, 0.187, 4.256], [9.711, 9.217, 11.996], [3.636, 5.896, 5.043], [3.813, 10.535, 8.337], [0.139, 5.081, 3.351], [11.371, 6.446, 1.333], [8.018, 4.153, 8.73], [13.872, 5.261, 13.65], [2.826, 7.813, 10.454], [5.36, 9.295, 5.143], [7.761, 6.87, 0.105], [4.956, 1.774, 1.746], [7.914, 3.21, 13.996], [9.368, 13.888, 1.252], [8.618, 0.096, 11.857], [8.057, 6.67, 5.728]], "Si": [[8.278, 9.068, 13.81], [0.812, 4.356, 10.032], [13.063, 2.959, 9.784], [7.4, 8.854, 5.974], [6.88, 5.69, 7.4], [5.416, 12.184, 0.754], [12.332, 12.604, 5.845], [10.033, 5.139, 9.353], [1.953, 11.736, 7.559], [6.848, 3.107, 1.909], [2.907, 9.853, 0.449], [10.505, 3.013, 2.893], [1.093, 0.684, 7.135], [8.191, 8.877, 2.933], [13.829, 11.233, 8.395], [8.046, 0.913, 13.931], [1.576, 3.965, 13.487], [8.126, 6.501, 2.406], [13.81, 1.098, 12.611], [10.159, 5.382, 2.966], [6.278, 10.432, 13.474], [5.831, 0.301, 0.207], [6.354, 7.544, 8.786], [9.091, 7.301, 10.937], [8.388, 2.217, 3.456], [0.741, 7.952, 9.38], [0.397, 13.376, 5.397], [0.919, 5.866, 1.366], [12.658, 6.681, 3.209], [0.862, 8.193, 1.672], [6.503, 13.667, 11.236], [10.937, 13.386, 7.601], [8.121, 0.222, 7.837], [11.502, 0.605, 1.053], [7.151, 1.476, 6.078], [12.357, 0.284, 3.203]]}}, "structure_relaxed_by_dft": {"cubic_cell_side_angstrom": 14.194, "positions_angstrom": {"Ge": [[5.328, 4.453, 6.148], [4.037, 8.407, 8.114], [5.91, 9.456, 2.723], [2.438, 10.228, 11.189], [2.826, 6.436, 7.163], [13.806, 0.85, 9.095], [4.706, 2.068, 5.825], [2.034, 4.235, 7.896]], "Se": [[11.782, 4.12, 8.323], [4.947, 0.57, 12.348], [2.549, 3.954, 11.398], [1.883, 11.66, 5.639], [13.778, 6.324, 10.417], [0.892, 9.45, 13.96], [6.269, 0.192, 9.152], [11.583, 2.811, 0.868], [14.005, 9.845, 10.178], [0.459, 14.015, 3.269], [1.124, 1.859, 0.032], [12.582, 10.51, 6.865], [3.024, 8.69, 2.453], [6.748, 11.449, 11.301], [6.739, 7.192, 11.029], [1.023, 0.338, 10.962], [9.996, 5.296, 11.71], [13.53, 8.762, 3.258], [8.975, 12.257, 7.524], [4.563, 9.089, 13.157], [10.128, 1.245, 8.252], [2.834, 0.088, 7.996], [8.498, 3.302, 5.55], [0.828, 2.963, 6.233], [3.254, 12.14, 0.655], [0.692, 7.74, 7.015], [10.001, 7.325, 8.895], [6.374, 11.864, 2.856], [11.284, 12.439, 3.889], [12.18, 2.551, 11.887], [11.932, 2.009, 4.499], [7.419, 9.464, 8.219], [9.216, 9.729, 4.853], [4.216, 3.195, 8.167], [12.716, 13.587, 13.622], [2.966, 4.975, 0.793], [12.35, 13.007, 9.476], [9.576, 9.855, 1.378], [11.228, 6.206, 4.828], [6.207, 5.218, 2.696], [7.832, 0.196, 4.253], [9.771, 9.149, 12.09], [3.651, 5.784, 5.048], [3.573, 11.24, 9.2], [0.176, 5.05, 3.299], [11.429, 6.406, 1.309], [8.007, 4.109, 8.81], [13.915, 5.263, 13.671], [2.823, 7.81, 10.273], [5.448, 9.32, 5.175], [7.712, 6.893, 0.085], [5.017, 1.754, 1.729], [7.983, 3.249, 14.129], [9.415, 13.908, 1.22], [8.738, 0.476, 11.828], [8.113, 6.645, 5.815]], "Si": [[8.28, 9.103, 13.87], [0.801, 4.379, 9.99], [13.074, 3.006, 9.847], [7.469, 8.843, 6.03], [6.917, 5.716, 7.507], [5.568, 12.215, 0.815], [12.335, 12.593, 5.879], [10.012, 5.112, 9.435], [1.975, 12.138, 7.889], [6.885, 3.138, 1.95], [3.036, 9.893, 0.508], [10.538, 2.977, 2.908], [0.915, 0.845, 7.051], [8.24, 8.844, 2.962], [13.9, 11.43, 8.503], [8.134, 0.962, 13.969], [1.575, 3.989, 13.464], [8.154, 6.492, 2.356], [13.859, 1.117, 12.631], [10.181, 5.361, 2.928], [6.355, 10.572, 13.421], [5.932, 0.276, 0.215], [6.224, 7.565, 8.818], [9.058, 7.298, 10.986], [8.417, 2.248, 3.498], [0.751, 7.867, 9.252], [0.349, 13.371, 5.449], [0.929, 5.884, 1.318], [12.724, 6.634, 3.189], [0.914, 8.2, 1.695], [6.702, 13.746, 11.301], [10.922, 13.41, 7.599], [8.117, 0.191, 7.832], [11.55, 0.557, 1.035], [7.159, 1.465, 6.081], [12.381, 0.168, 3.2]]}}, "run_times": ["melt and quench on a learned NEP in LAMMPS, and an anneal on PET-MAD-S 1.6, 6 runs (100 atoms): 736 to 1,234 s each on 4 vCPUs (AMD EPYC, Intel Xeon).", "r²SCAN+rVV10 relaxation in VASP, 6 runs (100 atoms): 340 to 2,142 s each on 16 vCPUs (AMD EPYC, Intel Xeon).", "r²SCAN response to a field in VASP, 3 runs (100 atoms): 1,290 to 1,538 s each on 16 vCPUs (AMD EPYC, Intel Xeon).", "r²SCAN+rVV10 force constants in VASP, 3 runs (100 atoms): 477 to 768 s each on 16 vCPUs (AMD EPYC, Intel Xeon).", "r²SCAN+rVV10 elastic constants in VASP, 6 runs (100 atoms): 780 to 1,358 s each on 16 vCPUs (AMD EPYC).", "HSE06 levels in VASP, 4 runs (100 atoms): 124 to 275 s each on 16 vCPUs (AMD EPYC, Intel Xeon).", "r²SCAN optical spectrum in VASP, 4 runs (100 atoms): 415 to 584 s each on 16 vCPUs (AMD EPYC).", "r²SCAN response to a field in VASP, with no result: 7,107 s on 16 vCPUs (AMD EPYC)."]}